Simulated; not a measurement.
{"formula": "TbTaO4", "space_group": "C2/c", "property": "refractive index and optical absorption", "method": {"name": "r²SCAN by independent particles, moved to HSE06's gap, without excitons, local fields, phonons or spin–orbit coupling", "program": "our DFT code"}, "notes": ["The 4f electrons of Tb are held in the core, so every transition from or to them is missing, and the real crystal can absorb light below these onsets.", "The onsets share the error of HSE06's gap. In our tests on 35 oxides of early transition metals to which it gave over 4 eV, HSE06's gap was always wider than the measured one, mostly an edge of absorption, by 1.0 eV on average.", "Coordinates of k are in the reciprocal axes of the conventional cell.", "The remaining notes are on the crystal's structure and ground state.", "Tb is calculated as trivalent, with its 4f electrons held in the core, so their moment and levels are left out. Its PAW file is pslibrary's, regenerated with an added f projector that was set by agreement with VASP.", "Tb's filled 4f level can really lie above the anions' bands, and narrow the gap greatly.", "The gap in r²SCAN is usually too narrow, unless a real 4f level lies inside it.", "The ground state's values with spin–orbit coupling are our DFT code's without it, plus the changes that VASP finds in r²SCAN, since our DFT code can't add it with our PAW files that hold 4f electrons in the core."], "values": {"refractive_index_at_long_wavelengths": 2.04, "electronic_permittivity": 4.16, "refractive_index_at_589_nm": 2.07, "refractive_index_at_589_nm_by_polarisation": {"at 54° from a": 2.04, "along b": 2.04, "at 14° from c": 2.14}, "birefringence_at_long_wavelengths": 0.088, "birefringence_at_589_nm": 0.096, "abbe_number": 44, "onset_of_direct_absorption_at_1_per_μm_eV": 6.01, "onset_above_band_gap_eV": 0.28, "onset_of_direct_absorption_at_10_per_μm_eV": 6.28, "direct_absorption_at_589_nm_per_μm": 0, "efficiency_of_an_ideal_solar_cell_0.5_μm_thick_by_direct_absorption_percent": 0.0}, "structure": {"cell": {"a": 7.01, "b": 10.995, "c": 5.07, "beta": 130.61}, "sites": [["Tb", "4e", 0, 0.1313, 0.25], ["Ta", "4e", 0, 0.6017, 0.25], ["O", "8f", 0.1564, 0.2905, 0.6602], ["O", "8f", 0.2421, 0.4686, 0.21]], "relaxed_in": "r²SCAN", "starting_structure": "a calculated one from the Materials Project"}, "ground_state": {"method": "r²SCAN", "program": "our DFT code", "energy_above_hull_meV_per_atom": 0, "magnetic_order_without_4f_moments": "none"}, "notes_on_the_results": {"notes": ["Every transition is moved up by 1.09 eV, which makes the least direct gap 5.91 eV, as in HSE06. The band gap in HSE06 is 5.74 eV, and without phonons nothing is absorbed between the two.", "The transition across r²SCAN's least direct gap, at a point near k = (0, 0.89, 0), is weak: its Kane energy 2|p|²/m is 0.08 eV, as a mean over polarisations. The first transition at that point whose mean Kane energy is 1 eV or more lies 0.12 eV higher.", "Some polarisation reaches 1 per μm at 5.96 eV, and at 6.13 eV all of them do, a spread of 0.18 eV. The first polarisation lies at 65° from a and the last along b, 90° apart.", "Up to 13 eV, the mean ε₂, smoothed, has peaks of 5.0 at 7.2 eV, 4.8 at 7.9 eV, 4.8 at 8.5 eV and 6.5 at 11.2 eV."], "on_the_method": {"known_error": "We have no test with 4f electrons held in the core, and in our tests on 54 other crystals with direct gaps over 1.2 eV, it missed the refractive index measured below the gap by 3% on average."}}, "run_times": {"this_property": ["Our DFT code, HSE06 single point with band energies (12 atoms, 45 k-points, bands at 9 k-points): 77 s on 16 vCPUs (AMD EPYC).", "Our DFT code, r²SCAN single point with independent-particle optics, 2 runs (12 atoms, 120 k-points): 16 s (1 k-point for the optics, 42 empty bands) and 3.1 min (54 empty bands) on 4 vCPUs (AMD EPYC).", "Together these used 34 vCPU-minutes."]}}